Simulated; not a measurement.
{"material": "amorphous SiO₂/largely crystalline HfO₂ with an oxide layer of 75% Ba and 25% Gd", "family": "dipole layers between amorphous silica and largely crystalline hafnia", "design": {"dopant": "Gd", "codopant": "Ba", "share": 75}, "added_cations_1e14_per_cm2": {"Ba": 5.44, "Gd": 1.81}, "method": "Learned potentials made this structure. NEP89 quenched the two films, and PET-MAD relaxed them, and then, with every mass set to 25 u, melted the middle of the stack at 5000 K, held it at 3200 K for 4.5 ps, cooled it to 1400 K in 9 ps and then to 100 K, and relaxed it. r²SCAN in VASP at 420 eV (PAW, Γ point, dipole correction) then relaxed it for up to 12 steps, towards 0.12 eV/Å. Atoms tagged 0 stayed where the potentials put them, and those tagged 2 moved as one body. A threshold shift is the vacuum step of a blank, which is the same stack with a layer of HfO₂, less this stack's. The learned potential is poor for open 4f shells, so it melted Y in place of Gd, and only the DFT relaxation tells the two apart. There Gd is trivalent, with its 4f electrons held in the core, so their levels are left out of the gap. Our DFT code has no PAW file of Eu, Gd or Yb with 4f in the core, so VASP calculated these cells. The undoped ones are our DFT code's.", "check_against_measurements": "This method missed its check: for six elements, differences between mean shifts were 0.32 V off, where 0.25 was allowed and predicting no change gives 0.44. That supports a large change's direction, and not its size. The other quantities are unchecked. No measured shift was compared for Ba. Measured with Gd alone, in other stacks: about −0.35 V from a cap of unknown dose, though +0.11 V without the gate's silicon overlayer (Caraveo-Frescas et al., Applied Physics Letters, 2012).", "limits": "There is no silicon channel, gate metal or fixed charge, and the layer was put at the interface by hand. The potentials have no explicit long-range electrostatics. PET-MAD's energies favour large dipoles more than r²SCAN's do, so it probably exaggerates differences between layers. The slab's free faces can set its gap. The melt's height is fixed by an assumed volume for each oxide, which the added thickness mostly repeats.", "note": "This is one small glass. Its step scatters from glass to glass by 0.6 to 1.2 V, depending on the layer, so only the mean of many is a prediction. A state's shares are of its weight inside VASP's PAW spheres, and another division would give other shares.", "zero_of_the_shifts": "The blank only adds HfO₂ to HfO₂, which should shift nothing, yet its vacuum step lies 0.26 ± 0.05 V from that of the stack with no layer, for an unknown cause. So the zero of these shifts is unsure by about that much, and those from the blank were mostly more negative than the measured ones.", "threshold_shift_of_all_cells_V": {"mean": -1.005, "standard_error": 0.079, "cells": 126, "mean_from_the_stack_with_no_layer": -0.74}, "r2SCAN": {"vacuum_step_hafnia_less_silica_eV": -0.759, "slab_gap_eV": 3.876, "highest_filled_state_shares": {"O": 0.96, "Si": 0.0, "Hf": 0.02, "Ba": 0.02, "Gd": 0.0}, "lowest_empty_state_shares": {"O": 0.15, "Si": 0.0, "Hf": 0.84, "Ba": 0.0, "Gd": 0.01}, "threshold_shift_V": -0.386, "largest_force_left_eV_per_angstrom": 0.114, "dopants": {"Ba": {"effective_coordination_number": 5.82, "oxygen_bond_angstrom": 2.716, "share_of_its_oxygens_on_Si": 0.59, "share_of_its_oxygens_on_Hf": 0.56}, "Gd": {"effective_coordination_number": 5.1, "oxygen_bond_angstrom": 2.339, "share_of_its_oxygens_on_Si": 0.17, "share_of_its_oxygens_on_Hf": 0.83}}, "Si_O_Si_bridges": 42, "oxygens_on_one_Si": 12, "O_O_bonds": 0}, "structure_from_the_learned_potentials": {"cell_angstrom": [10.5, 10.5, 30.0], "elements": "O O O O O O O O O Si O O Si Si O Si Si Si O O O O O O O Si O O O O O Si O O O O O O O O O O Si Si Si O Si O O O Si O O O Si Si O O Si Si Si O Si O Si Si O O Si O Si Si O Hf O O Hf Hf Hf O O Hf Hf O O O O Hf O O O O Hf Hf Hf Hf Hf O O O O Hf Hf O O O Hf O Hf O O O Hf Hf O O Hf O O Hf O Hf O O O Hf Hf O O O O O O Hf O O O O O O O O O O Ba O O Ba O Ba Ba O O Gd Ba O Gd O Ba O O", "tags": "01101110110101000101001000100111001000011100110111111101000100000100111121112212122111121122111111222112222212221121222222121221111122122212111111111111111111111", "positions_angstrom": [[2.528, 2.356, 7.977], [2.44, 7.554, 11.184], [9.314, 10.12, 10.995], [9.384, 2.866, 5.704], [10.49, 1.206, 12.848], [8.942, 2.233, 10.799], [1.592, 0.407, 14.754], [5.701, 1.542, 8.362], [3.805, 1.674, 10.22], [2.7, 8.406, 9.88], [9.777, 0.232, 5.974], [9.421, 7.681, 10.29], [1.121, 2.605, 8.751], [7.492, 2.417, 11.581], [4.651, 5.591, 5.434], [5.046, 5.304, 8.588], [5.757, 1.38, 6.749], [8.768, 9.097, 9.869], [10.267, 6.33, 7.79], [7.46, 6.356, 11.677], [6.161, 8.542, 8.092], [0.676, 4.146, 8.594], [7.323, 5.313, 14.177], [8.3, 8.687, 6.422], [2.06, 7.514, 8.575], [2.782, 2.344, 6.358], [2.472, 0.808, 12.29], [6.246, 7.569, 5.649], [6.214, 5.723, 7.557], [7.139, 8.805, 10.212], [2.114, 9.978, 9.98], [8.994, 6.373, 11.163], [2.756, 3.814, 5.67], [6.211, 10.37, 6.275], [6.208, 1.904, 10.821], [10.495, 1.789, 7.909], [9.468, 9.701, 8.428], [2.093, 6.323, 6.265], [4.251, 1.66, 6.136], [4.323, 8.859, 9.879], [1.295, 2.017, 10.247], [4.864, 7.678, 14.7], [6.706, 8.83, 6.595], [8.045, 3.649, 6.29], [2.454, 0.914, 10.661], [5.097, 5.245, 12.626], [3.29, 5.213, 6.253], [6.037, 8.206, 17.057], [7.37, 3.867, 12.16], [5.217, 6.555, 9.64], [1.493, 1.432, 13.511], [5.206, 3.928, 9.484], [3.764, 6.83, 16.956], [9.973, 6.142, 12.452], [1.117, 7.121, 7.304], [6.677, 5.295, 12.716], [1.428, 1.684, 5.709], [7.371, 4.934, 5.462], [9.78, 4.975, 8.556], [9.298, 0.976, 11.814], [6.162, 5.963, 5.951], [6.855, 2.518, 6.314], [9.676, 9.382, 6.857], [8.59, 4.231, 7.73], [10.389, 1.69, 6.278], [5.744, 8.145, 9.562], [3.717, 4.89, 7.783], [0.492, 8.458, 6.612], [4.673, 8.064, 16.214], [9.279, 5.186, 10.073], [5.177, 2.304, 9.667], [0.089, 6.939, 13.804], [3.559, 9.085, 24.566], [4.073, 3.897, 19.14], [8.949, 2.786, 19.848], [7.612, 3.67, 17.569], [1.81, 2.684, 24.136], [1.811, 7.934, 24.133], [9.411, 2.497, 17.492], [7.062, 6.644, 24.502], [10.149, 4.221, 16.782], [3.559, 5.27, 23.035], [5.31, 7.933, 24.134], [3.538, 10.283, 20.97], [2.993, 7.736, 19.752], [10.4, 8.536, 13.731], [8.732, 6.197, 18.791], [0.064, 0.02, 23.035], [5.516, 0.032, 18.637], [9.84, 6.306, 15.128], [0.058, 3.835, 24.559], [5.309, 9.4, 22.746], [1.772, 9.35, 20.462], [5.117, 0.996, 20.275], [5.35, 6.665, 20.402], [9.822, 6.832, 17.073], [7.448, 4.128, 19.43], [7.113, 5.644, 20.938], [0.061, 6.646, 24.502], [3.561, 1.395, 24.508], [1.811, 4.149, 22.744], [7.183, 9.336, 18.282], [2.315, 8.114, 17.674], [8.812, 9.404, 22.742], [1.812, 1.422, 22.554], [8.813, 6.675, 22.548], [8.81, 2.682, 24.128], [0.061, 9.087, 24.56], [8.821, 0.708, 20.196], [7.057, 3.833, 24.555], [5.307, 1.421, 22.548], [7.061, 1.394, 24.499], [8.803, 7.31, 20.431], [1.656, 6.084, 20.194], [5.31, 6.672, 22.55], [0.791, 8.246, 16.4], [5.308, 2.683, 24.129], [8.81, 4.152, 22.741], [8.816, 1.424, 22.546], [0.06, 5.269, 23.034], [1.813, 6.671, 22.55], [7.06, 0.017, 23.033], [0.351, 7.787, 20.561], [3.56, 3.836, 24.561], [1.044, 6.543, 18.217], [7.059, 5.269, 23.033], [3.56, 0.018, 23.039], [0.128, 5.063, 20.955], [6.639, 8.034, 19.86], [9.484, 1.462, 15.824], [3.38, 2.119, 19.81], [3.584, 9.269, 16.46], [1.813, 9.398, 22.742], [8.812, 7.936, 24.13], [7.01, 0.322, 20.935], [3.56, 6.644, 24.505], [0.06, 1.394, 24.505], [5.308, 4.15, 22.739], [3.645, 5.41, 20.867], [7.061, 9.085, 24.559], [5.885, 2.91, 19.877], [0.233, 0.261, 20.9], [8.794, 9.155, 19.7], [7.921, 1.272, 12.711], [2.775, 5.082, 11.939], [5.59, 5.362, 18.925], [2.078, 4.343, 19.191], [2.883, 8.72, 13.519], [0.576, 1.913, 18.443], [2.017, 4.785, 16.067], [9.352, 3.71, 14.234], [8.732, 8.534, 16.943], [1.626, 6.41, 13.886], [1.12, 2.71, 20.314], [2.877, 1.148, 17.123], [8.238, 0.687, 18.289], [10.071, 9.853, 15.47], [1.722, 2.983, 13.823], [5.94, 5.253, 16.188], [1.772, 9.822, 18.59], [4.026, 3.566, 17.236]]}, "structure_after_r2SCAN": {"cell_angstrom": [10.5, 10.5, 30.0], "elements": "O O O O O O O O O Si O O Si Si O Si Si Si O O O O O O O Si O O O O O Si O O O O O O O O O O Si Si Si O Si O O O Si O O O Si Si O O Si Si Si O Si O Si Si O O Si O Si Si O Hf O O Hf Hf Hf O O Hf Hf O O O O Hf O O O O Hf Hf Hf Hf Hf O O O O Hf Hf O O O Hf O Hf O O O Hf Hf O O Hf O O Hf O Hf O O O Hf Hf O O O O O O Hf O O O O O O O O O O Ba O O Ba O Ba Ba O O Gd Ba O Gd O Ba O O", "tags": "01101110110101000101001000100111001000011100110111111101000100000100111121112212122111121122111111222112222212221121222222121221111122122212111111111111111111111", "positions_angstrom": [[2.528, 2.356, 7.977], [2.447, 7.613, 11.191], [9.33, 10.142, 11.01], [9.384, 2.866, 5.704], [10.567, 1.164, 12.911], [9.05, 2.25, 10.855], [1.841, 0.526, 14.757], [5.701, 1.542, 8.362], [3.855, 1.692, 10.227], [2.701, 8.431, 9.866], [9.777, 0.232, 5.974], [9.436, 7.708, 10.241], [1.121, 2.605, 8.751], [7.572, 2.435, 11.592], [4.651, 5.591, 5.434], [5.046, 5.304, 8.588], [5.757, 1.38, 6.749], [8.779, 9.13, 9.876], [10.267, 6.33, 7.79], [7.501, 6.393, 11.635], [6.161, 8.542, 8.092], [0.676, 4.146, 8.594], [7.442, 5.338, 14.1], [8.3, 8.687, 6.422], [2.06, 7.514, 8.575], [2.782, 2.344, 6.358], [2.519, 0.8, 12.246], [6.246, 7.569, 5.649], [6.214, 5.723, 7.557], [7.146, 8.841, 10.207], [2.146, 10.014, 9.901], [9.04, 6.421, 11.146], [2.756, 3.814, 5.67], [6.211, 10.37, 6.275], [6.309, 1.915, 10.79], [10.495, 1.789, 7.909], [9.468, 9.701, 8.428], [2.093, 6.323, 6.265], [4.251, 1.66, 6.136], [4.33, 8.867, 9.856], [1.329, 2.032, 10.244], [5.21, 7.938, 14.614], [6.706, 8.83, 6.595], [8.045, 3.649, 6.29], [2.494, 0.926, 10.627], [5.15, 5.305, 12.597], [3.29, 5.213, 6.253], [6.398, 8.54, 16.975], [7.405, 3.9, 12.105], [5.218, 6.562, 9.631], [1.61, 1.487, 13.48], [5.233, 3.93, 9.472], [4.145, 7.092, 16.888], [10.041, 6.274, 12.427], [1.117, 7.121, 7.304], [6.732, 5.325, 12.672], [1.428, 1.684, 5.709], [7.371, 4.934, 5.462], [9.78, 4.975, 8.556], [9.368, 0.976, 11.873], [6.162, 5.963, 5.951], [6.855, 2.518, 6.314], [9.676, 9.382, 6.857], [8.59, 4.231, 7.73], [10.389, 1.69, 6.278], [5.756, 8.156, 9.569], [3.717, 4.89, 7.783], [0.492, 8.458, 6.612], [5.038, 8.338, 16.129], [9.317, 5.205, 10.081], [5.228, 2.309, 9.68], [0.205, 7.075, 13.764], [4.044, 9.336, 24.502], [4.569, 4.149, 19.099], [9.446, 3.001, 19.765], [8.059, 3.896, 17.557], [2.295, 2.936, 24.072], [2.296, 8.185, 24.07], [9.854, 2.77, 17.453], [7.547, 6.896, 24.439], [10.513, 4.627, 16.798], [4.044, 5.521, 22.972], [5.795, 8.184, 24.071], [4.006, 10.54, 20.904], [3.387, 8.003, 19.672], [10.618, 8.683, 13.681], [9.175, 6.366, 18.804], [0.548, 0.271, 22.971], [6.0, 0.326, 18.593], [9.895, 6.53, 15.081], [0.543, 4.086, 24.496], [5.794, 9.651, 22.682], [2.247, 9.607, 20.391], [5.592, 1.268, 20.226], [5.852, 6.885, 20.375], [10.228, 6.882, 17.048], [7.94, 4.365, 19.408], [7.597, 5.884, 20.905], [0.546, 6.897, 24.438], [4.046, 1.646, 24.444], [2.296, 4.4, 22.68], [7.624, 9.561, 18.238], [2.664, 8.344, 17.592], [9.297, 9.655, 22.678], [2.297, 1.674, 22.49], [9.298, 6.926, 22.484], [9.295, 2.934, 24.065], [0.546, 9.338, 24.496], [9.281, 0.913, 20.153], [7.542, 4.085, 24.492], [5.792, 1.672, 22.484], [7.546, 1.645, 24.435], [9.296, 7.546, 20.396], [2.139, 6.35, 20.145], [5.795, 6.923, 22.487], [1.167, 8.316, 16.283], [5.793, 2.935, 24.066], [9.294, 4.403, 22.677], [9.301, 1.675, 22.482], [0.544, 5.52, 22.97], [2.298, 6.922, 22.487], [7.545, 0.268, 22.97], [0.802, 8.029, 20.526], [4.045, 4.088, 24.498], [1.46, 6.766, 18.202], [7.544, 5.52, 22.97], [4.045, 0.27, 22.976], [0.632, 5.289, 20.901], [7.078, 8.254, 19.76], [9.882, 1.763, 15.788], [3.864, 2.373, 19.727], [3.916, 9.512, 16.379], [2.298, 9.649, 22.678], [9.296, 8.187, 24.067], [7.472, 0.576, 20.89], [4.045, 6.895, 24.442], [0.545, 1.646, 24.442], [5.793, 4.401, 22.676], [4.14, 5.685, 20.818], [7.546, 9.336, 24.495], [6.37, 3.164, 19.851], [0.702, 0.506, 20.832], [9.217, 9.392, 19.706], [7.976, 1.293, 12.737], [2.817, 5.135, 11.887], [6.086, 5.59, 18.908], [2.599, 4.643, 19.127], [3.051, 8.781, 13.532], [1.109, 2.3, 18.269], [2.456, 4.964, 16.075], [9.584, 3.909, 14.191], [9.124, 8.645, 17.005], [1.714, 6.454, 13.857], [1.576, 3.006, 20.244], [3.36, 1.391, 17.078], [8.765, 0.891, 18.226], [10.346, 9.999, 15.481], [1.815, 3.063, 13.666], [6.423, 5.609, 16.256], [2.14, 10.048, 18.512], [4.527, 3.838, 17.2]]}, "run_times": ["melt and quench of 2 cells with the learned potential PET-MAD, 64 runs (161 atoms): 1,948 to 7,378 s each on 4 vCPUs (AMD EPYC, Intel Xeon).", "r²SCAN relaxation in VASP, 126 runs (161 atoms): 1,208 to 7,001 s each on 16 vCPUs (AMD EPYC, Intel Xeon).", "HSE06 single point in VASP, 4 runs (161 atoms): 1,937 to 2,268 s each on 16 vCPUs (AMD EPYC)."]}